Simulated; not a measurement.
{"formula": "PbCdNiO4", "space_group": "Imma", "property": "relaxed structure and formation energy", "method": {"name": "r²SCAN+U (U = 2.4 eV on Ni)", "program": "dft", "known_error": "On oxides and halides with a U in our tests, it missed measured formation enthalpies by 0.03 eV per atom and volumes by 1% on average. Its competing phases and elements may have used any of our builds. Put on one zero, their energies agreed within 0.13 meV per atom in nine of ten, but about one magnetic run in fifty ended in another state."}, "notes": ["A learned potential took the relaxation's first steps, and DFT finished it. No distortion of lower symmetry was looked for, except any that an order of spins or orbitals brings, so the crystal may be unstable against one.", "The values with spin–orbit coupling rest on a further run, with no atom moved and the spins started along c. All the others leave it out. In our tests on four compounds of Pb, formation energies lay 0.12 eV per atom below measured enthalpies on average without the coupling, and 0.03 below with it.", "The hull is built from a list of measured and predicted phases of these elements, in the same method. Most of those were relaxed by a learned potential and then loosely by DFT, which in a few left the potential's cell as it was.", "The energies of the metals with a U, and of O₂, F₂ and Cl₂, each have a shift that is fitted to measured formation enthalpies.", "A label such as O1 counts that element's sites, in the structure's order.", "The formation energy is relative to fcc Pb, hcp Cd, Ni's fitted energy and O₂'s fitted energy.", "Our list of phases has no other structure of this formula, so none was compared.", "Its gap is called direct or indirect in the zone of the magnetic cell, which is twice as large as the crystal's primitive cell and folds its bands.", "In our tests on oxides of divalent Mn or Ni, the gap in r²SCAN with a U was mostly too narrow, by up to 1.8 eV.", "r²SCAN+U can choose the wrong magnetic order, or give one to a crystal that really has none."], "caution": "Some of these results are doubtful; see the notes after them.", "values": {"formation_energy_eV_per_atom": -1.216, "energy_above_hull_meV_per_atom": 3, "band_gap_eV": 0.32, "gap_is_direct": true, "least_direct_gap_eV": 0.32, "density_g_per_cm3": 7.9, "volume_Å3_per_atom": 13.28, "magnetic_order": "antiferromagnetic", "kind_of_order_is_decided_in_this_method": true, "net_moment_μB_per_formula_unit": 0.0, "formation_energy_with_spin_orbit_eV_per_atom": -1.18, "band_gap_with_spin_orbit_eV": 0.33, "dimensions_of_bonding": 3, "is_polar": false, "nearest_neighbours_Å": {"Ni–O": 2.1, "Pb–O": 2.14, "Cd–O": 2.18}, "neighbours": {"Pb": "6 O (2 at 2.14 and 4 at 2.21 Å) [PbO₆ octahedron, angles 82 to 98°]", "Cd": "4 O (2 at 2.18 and 2 at 2.19 Å) [CdO₄ tetrahedron, angles 102 to 120°]", "Ni": "6 O (2 at 2.10 and 4 at 2.12 Å) [NiO₆ octahedron, angles 84 to 96°]", "O1": "2 Ni at 2.12 Å, 1 Pb at 2.14 Å and 1 Cd at 2.19 Å", "O2": "1 Ni at 2.10 Å, 1 Cd at 2.18 Å and 2 Pb at 2.21 Å"}, "shortest_distances_of_other_pairs_Å": {"Ni–Ni": 3.15, "Pb–Ni": 3.19, "Pb–Pb": 3.31, "Pb–Cd": 3.62, "Cd–Cd": 3.71, "Cd–Ni": 3.79}, "lowest_mixture_of_other_formulas": [{"formula": "PbCdO3", "space_group": "R-3", "share_of_atoms": 0.714, "formation_energy_eV_per_atom": -1.213, "structure_is_by_analogy": true}, {"formula": "NiO", "space_group": "Fm-3m", "share_of_atoms": 0.286, "formation_energy_eV_per_atom": -1.234, "structure_is_from": "the Materials Project"}], "energy_above_that_mixture_meV_per_atom": 3}, "structure": {"cell": {"a": 6.298, "b": 6.618, "c": 8.924}, "sites": [["Pb", "4a", 0, 0, 0], ["Cd", "4e", 0, 0.25, 0.6396], ["Ni", "4c", 0.25, 0.25, 0.25], ["O", "8h", 0, 0.0369, 0.2382], ["O", "8i", 0.2316, 0.25, 0.015]], "relaxed_in": "r²SCAN+U (U = 2.4 eV on Ni)", "before_relaxation": {"source": "a calculated one from the Alexandria database", "space_group": "Imma", "cell": {"a": 6.389, "b": 6.692, "c": 9.046}, "sites": [["Pb", "4a", 0, 0, 0], ["Cd", "4e", 0, 0.25, 0.6397], ["Ni", "4c", 0.25, 0.25, 0.25], ["O", "8h", 0, 0.0377, 0.2384], ["O", "8i", 0.2318, 0.25, 0.0153]]}}, "notes_on_the_results": {"notes": ["Through its 6 O, Pb shares edges with 2 Pb and 4 Ni, and corners with 6 Cd. Through its 4 O, Cd shares corners with 6 Pb and 6 Ni. Through its 6 O, Ni shares edges with 4 Pb and 2 Ni, and corners with 6 Cd.", "The relaxed crystal is itself among the listed phases, one from Alexandria.", "Occupations of the d shells' natural orbitals, out of 1 for each spin, with U = 2.4 eV on Ni: Ni, majority 1.00 × 2, 0.99 × 3 and minority 1.00, 0.99 × 2, 0.14 × 2.", "The electrons with a U may settle in several states, and this is the lowest that a search found in this cell.", "Spin–orbit coupling changes the gap by at most a third, and on average narrows the direct gaps by under a third of the least one, so the bands are taken not to be inverted by it. Its band edges weren't searched for again with spin–orbit coupling, so its gap with that may be too wide."]}, "run_times": {"relaxation_and_ground_state": ["The learned potential PET-OMat, first guess at the structure, which DFT may not use (14 atoms): 7 s on 4 vCPUs (AMD EPYC).", "r²SCAN+U single point, 7 runs: from 15 s (14 atoms, 48 k-points, spin-polarised) to 29 s (28 atoms, 3×3×3 k-mesh, spin-polarised, light settings) on 4 vCPUs (Intel Xeon), summing to 2.7 min.", "r²SCAN+U single point, 10 runs (spin-polarised): from 6 s (14 atoms, 6×6×6 k-mesh) to 39 s (28 atoms, 64 k-points, light settings) on 16 vCPUs, summing to 3.1 min.", "r²SCAN+U search for the lowest filling of the orbitals, 2 runs (spin-polarised, light settings): 16 s (14 atoms, 16 k-points) and 41 s (28 atoms, 8 k-points) on 4 vCPUs (Intel Xeon).", "r²SCAN+U relaxation (14 atoms, 5×5×5 k-mesh, spin-polarised, 6 steps): 13 s on 16 vCPUs (AMD EPYC).", "r²SCAN+U single point with band energies, 3 runs (28 atoms, spin-polarised): from 20 s (36 k-points, bands at 12 k-points) to 1.7 min (96 k-points, bands at 90 k-points) on 16 vCPUs (Intel Xeon), summing to 2.6 min.", "r²SCAN+U+SOC single point with band energies (28 atoms, 36 k-points, bands at 12 k-points): 73 s on 16 vCPUs (Intel Xeon).", "Together these used 2.1 vCPU-hours."]}}